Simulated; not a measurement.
{"formula": "Li2BaHfS4", "space_group": "I-42m", "property": "refractive index and optical absorption", "method": {"name": "r²SCAN by independent particles, moved to HSE06's gap, without excitons, local fields, phonons or spin–orbit coupling", "program": "dft", "known_error": "In our tests on 54 crystals with direct gaps over 1.2 eV, it missed the refractive index measured below the gap by 3% on average, while Abbe numbers were about a quarter too high, and absorption near the edge was often only half the measured."}, "notes": ["The onsets share the error of HSE06's gap. In our tests on 150 semiconductors to which it gave 1 to 4 eV, HSE06 missed the measured gap by 0.3 eV on average, and was up to about 1 eV too narrow in ionic ones.", "Coordinates of k are in the reciprocal axes of the conventional cell.", "The remaining notes are on the crystal's structure and ground state.", "The gap in r²SCAN is typically 20 to 30% too narrow, by our tests."], "caution": "Some of these results are doubtful; see the notes after them.", "values": {"refractive_index_at_long_wavelengths": 2.15, "electronic_permittivity": 4.63, "refractive_index_at_589_nm": 2.24, "refractive_index_at_589_nm_by_polarisation": {"across c": 2.23, "along c": 2.25}, "birefringence_at_long_wavelengths": 0.015, "birefringence_at_589_nm": 0.018, "abbe_number": 18, "onset_of_direct_absorption_at_1_per_μm_eV": 4.32, "onset_above_band_gap_eV": 0.45, "onset_of_direct_absorption_at_10_per_μm_eV": 4.49, "direct_absorption_at_589_nm_per_μm": 0, "efficiency_of_an_ideal_solar_cell_0.5_μm_thick_by_direct_absorption_percent": 0.0}, "structure": {"cell": {"a": 6.793, "c": 8.337}, "sites": [["Li", "4d", 0, 0.5, 0.25], ["Ba", "2a", 0, 0, 0], ["Hf", "2b", 0, 0, 0.5], ["S", "8i", 0.2018, 0.2018, 0.3324]], "relaxed_in": "r²SCAN", "starting_structure": "a calculated one from the Alexandria database"}, "ground_state": {"method": "r²SCAN", "program": "dft", "energy_above_hull_meV_per_atom": 71, "magnetic_order": "none"}, "notes_on_the_results": {"notes": ["Every transition is moved up by 0.58 eV, which makes the least direct gap 4.08 eV, as in HSE06. The band gap in HSE06 is 3.87 eV, and without phonons nothing is absorbed between the two.", "The transition across r²SCAN's least direct gap, at a point near k = (0.79, 0, 0), is weak: its Kane energy 2|p|²/m is 0.17 eV, as a mean over polarisations (0.11 across c and 0.29 along c). The first transition at that point whose mean Kane energy is 1 eV or more lies 0.37 eV higher.", "Some polarisation reaches 1 per μm at 4.15 eV, and at 4.39 eV all of them do, a spread of 0.24 eV. By axis, it is first reached at 4.39 eV across c and 4.15 eV along c.", "Up to 11 eV, the mean ε₂, smoothed by 0.1 eV, has peaks of 8.6 at 5.4 eV, 5.7 at 7.6 eV and 5.7 at 8.2 eV.", "Spin–orbit coupling, which is left out, narrows the least direct gap by 0.06 eV, and may move the onsets by as much."]}, "run_times": {"this_property": ["HSE06 single point with band energies (8 atoms, 3×3×3 k-mesh, bands at 6 k-points): 14 s on 16 vCPUs (Intel Xeon).", "r²SCAN single point with independent-particle optics (8 atoms, 5×5×5 k-mesh, 79 bands, k·p interpolation between the k-points): 35 s on 4 vCPUs (Intel Xeon).", "r²SCAN single point with independent-particle optics (8 atoms, 5×5×5 k-mesh, 1 k-point for the optics, 27 empty bands): 14 s on 4 vCPUs (Intel Xeon).", "Together these used 7.0 vCPU-minutes."]}}